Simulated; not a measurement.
{"material": "amorphous Al₀.₈Sc₀.₂O₁.₅ on Si", "family": "amorphous insulators on silicon, germanium and other cubic channels", "design": {"channel": "Si", "host": "Al", "guest": "Sc", "share": 0.2, "nitrogen": 0}, "what": "one cell of amorphous Al₀.₈Sc₀.₂O₁.₅", "formula": "Al40Sc10O75", "method": "Quenched from the melt with the learned potential PET-MAD, which also gave the vibrations, and relaxed with its cell in r²SCAN (our DFT code). The gap with vibrations is from one snapshot, so its difference from the gap at rest is noisy. A gap is at Γ. It passes over one filled level for every 20 anions, and up to as many empty ones that are spread over fewer than ten atoms. Our DFT code is version 0.2.0, and VASP is version 6.6.1, in our patched build r10. PET-MAD gives forces in two ways, as the gradient of its energy and by a quicker direct prediction, which needn't agree with it. This cell was quenched with the gradient, and the glasses in the method's own check against measurements with the direct forces. The optical permittivity is from r²SCAN in VASP.", "check_against_measurements": {"summary": "This method failed its check, against internal photoemission from one group on 12 channels and photoemission from seven groups on silicon. Between channels, a change in the insulator's conduction edge over the channel's valence edge was 0.68 eV off (root mean square), where 0.5 was allowed and predicting no change gives 0.70. A change of insulator was 0.69 eV off for electrons, against 0.64, and 0.87 for holes, against 0.92. Without silica, both were about twice as far off as predicting no change. Against internal photoemission, the conduction edges of insulators other than silica lay 0.5 eV too low on silicon, on average, and 0.5 eV too high on germanium. Barriers for holes were 0.7 eV too high on average, and Al₂O₃'s and HfO₂'s on silicon 0.9 to 2.3 eV too high. Nine of the alloy channels weren't compared, SiGe among them. The channel's gap, which the barrier for electrons subtracts, is unchecked, as are the density, the permittivity and the bonds.", "properties": {}}, "caveats": ["By our own rule, a cell is partly crystallised if its cations' strongest Bragg peak is over half a perfect crystal's. Glassy ones have 0.15 to 0.4 of it, and some lie between.", "The hybrid's gaps of these glasses can miss those of real films by about 2 eV either way. Silica's is 9.9 eV against a measured 8.9 (Afanas'ev and Stesmans, 2000)."], "quench_ps": 13.8, "partly_crystallised": false, "density_g_cm3": 3.132, "optical_permittivity_zz": 2.992, "gap_ev": {"r2scan": 4.621, "hse06": 5.767, "dielectric_dependent_pbe0": 7.362, "dielectric_dependent_pbe0_with_vibrations": 7.096}, "cations": {"Al": {"anions_around": 4.4, "median_bond_angstrom": 1.79}, "Sc": {"anions_around": 5.8, "median_bond_angstrom": 2.137}}, "largest_force_left_ev_angstrom": 0.035, "structure_from_learned_potential": {"lattice_angstrom": [[11.312, 0.0, 0.0], [0.0, 11.312, 0.0], [0.0, 0.0, 11.312]], "sites_fractional": [["O", 0.8242, 0.7059, 0.3281], ["O", 0.2794, 0.9739, 0.2269], ["Sc", 0.1043, 0.7008, 0.067], ["O", 0.8828, 0.34, 0.2525], ["Al", 0.5766, 0.9124, 0.2971], ["O", 0.0039, 0.2496, 0.4056], ["O", 0.9547, 0.1075, 0.8139], ["Al", 0.0908, 0.1713, 0.5073], ["Al", 0.9101, 0.1389, 0.6674], ["O", 0.4455, 0.6642, 0.9726], ["O", 0.2185, 0.1425, 0.9087], ["O", 0.14, 0.3199, 0.2119], ["Al", 0.8902, 0.3273, 0.9652], ["Al", 0.1226, 0.7418, 0.4812], ["O", 0.5302, 0.4539, 0.4563], ["Al", 0.6874, 0.5026, 0.4855], ["O", 0.4325, 0.1088, 0.3943], ["Sc", 0.1636, 0.5164, 0.279], ["O", 0.609, 0.9271, 0.984], ["Al", 0.6182, 0.1421, 0.7296], ["O", 0.7529, 0.5174, 0.1141], ["O", 0.2433, 0.8053, 0.417], ["O", 0.5722, 0.3284, 0.2132], ["Al", 0.3434, 0.7428, 0.889], ["O", 0.5409, 0.0363, 0.2052], ["O", 0.6604, 0.9951, 0.399], ["Al", 0.5669, 0.742, 0.6054], ["O", 0.8092, 0.8859, 0.5407], ["O", 0.7035, 0.4621, 0.6422], ["O", 0.3578, 0.2045, 0.1858], ["O", 0.6576, 0.4725, 0.899], ["Al", 0.6869, 0.9919, 0.5544], ["Al", 0.7216, 0.867, 0.0705], ["O", 0.5322, 0.2187, 0.9938], ["O", 0.8549, 0.4666, 0.481], ["O", 0.3578, 0.5979, 0.4873], ["Al", 0.9655, 0.7517, 0.2863], ["Al", 0.663, 0.2923, 0.9127], ["O", 0.881, 0.6819, 0.5964], ["O", 0.9988, 0.821, 0.4238], ["Al", 0.7782, 0.5633, 0.9661], ["O", 0.4451, 0.8424, 0.8292], ["Al", 0.9625, 0.5521, 0.555], ["Sc", 0.6006, 0.1547, 0.3415], ["O", 0.7358, 0.8421, 0.8083], ["O", 0.6709, 0.8295, 0.2102], ["Al", 0.0025, 0.2414, 0.2444], ["O", 0.9242, 0.4776, 0.9702], ["Al", 0.3611, 0.7115, 0.3764], ["O", 0.5831, 0.1247, 0.5778], ["Al", 0.369, 0.4365, 0.4939], ["O", 0.3663, 0.4021, 0.0528], ["Al", 0.8399, 0.7461, 0.7444], ["Al", 0.7479, 0.3802, 0.1879], ["O", 0.3031, 0.3898, 0.3593], ["O", 0.7197, 0.7129, 0.0218], ["O", 0.8685, 0.2682, 0.593], ["O", 0.3868, 0.0191, 0.0121], ["O", 0.7003, 0.4892, 0.3221], ["O", 0.055, 0.6771, 0.8985], ["O", 0.4729, 0.0706, 0.7922], ["Al", 0.4598, 0.2924, 0.1048], ["Al", 0.4405, 0.3452, 0.712], ["O", 0.5775, 0.2925, 0.7669], ["O", 0.083, 0.9934, 0.9961], ["O", 0.2613, 0.6789, 0.773], ["Al", 0.392, 0.0516, 0.1631], ["Sc", 0.8107, 0.9919, 0.854], ["O", 0.4124, 0.7586, 0.6203], ["O", 0.679, 0.1205, 0.8759], ["O", 0.0425, 0.6294, 0.2318], ["Sc", 0.1233, 0.8106, 0.7895], ["Sc", 0.1839, 0.3733, 0.0139], ["O", 0.9995, 0.0515, 0.567], ["Al", 0.2413, 0.9748, 0.9628], ["Al", 0.7991, 0.7455, 0.4751], ["Al", 0.5494, 0.455, 0.3046], ["O", 0.2078, 0.1431, 0.4071], ["O", 0.4607, 0.8311, 0.3579], ["O", 0.8427, 0.9566, 0.0328], ["O", 0.5773, 0.8982, 0.6202], ["Sc", 0.3005, 0.9744, 0.391], ["O", 0.8452, 0.6182, 0.8296], ["O", 0.9466, 0.8662, 0.7448], ["Al", 0.8618, 0.3142, 0.4275], ["Al", 0.978, 0.9777, 0.1124], ["O", 0.3462, 0.039, 0.6172], ["Al", 0.3402, 0.6105, 0.6522], ["Al", 0.1887, 0.3583, 0.7157], ["O", 0.6597, 0.6697, 0.4979], ["O", 0.1094, 0.813, 0.6153], ["O", 0.5169, 0.5777, 0.2174], ["Sc", 0.3789, 0.5728, 0.1045], ["O", 0.0011, 0.8329, 0.1604], ["O", 0.3173, 0.2725, 0.7682], ["O", 0.0869, 0.5904, 0.4698], ["O", 0.1165, 0.243, 0.6416], ["O", 0.2431, 0.9557, 0.8015], ["O", 0.295, 0.6337, 0.2561], ["O", 0.2337, 0.8101, 0.9819], ["O", 0.2625, 0.4633, 0.6244], ["Al", 0.0649, 0.131, 0.9197], ["Al", 0.2581, 0.2516, 0.3005], ["Al", 0.8359, 0.387, 0.6871], ["O", 0.9698, 0.4783, 0.6937], ["Al", 0.9706, 0.895, 0.579], ["O", 0.7657, 0.068, 0.6775], ["O", 0.6154, 0.6709, 0.736], ["O", 0.7225, 0.2567, 0.3959], ["O", 0.8158, 0.3156, 0.8257], ["O", 0.7599, 0.2964, 0.0465], ["O", 0.024, 0.2577, 0.9991], ["O", 0.4133, 0.2963, 0.5647], ["Al", 0.4338, 0.1459, 0.5413], ["Al", 0.4295, 0.9135, 0.6907], ["O", 0.9852, 0.0983, 0.2012], ["O", 0.1878, 0.5375, 0.0808], ["Al", 0.6117, 0.5174, 0.7565], ["Al", 0.5323, 0.0614, 0.9452], ["Al", 0.3074, 0.1096, 0.7763], ["Al", 0.0009, 0.5368, 0.8452], ["Sc", 0.6908, 0.6456, 0.212], ["Sc", 0.5929, 0.768, 0.8911], ["O", 0.132, 0.4276, 0.848], ["O", 0.46, 0.5013, 0.7144]]}, "structure_after_r2scan": {"lattice_angstrom": [[11.521, -0.114, 0.019], [-0.114, 11.052, -0.148], [0.019, -0.148, 11.366]], "sites_fractional": [["O", 0.8284, 0.705, 0.3251], ["O", 0.2838, 0.955, 0.2278], ["Sc", 0.1059, 0.6993, 0.0664], ["O", 0.8831, 0.3262, 0.2588], ["Al", 0.5772, 0.9181, 0.3019], ["O", 0.0065, 0.2385, 0.4044], ["O", 0.958, 0.1124, 0.8122], ["Al", 0.0926, 0.1633, 0.506], ["Al", 0.9134, 0.135, 0.6664], ["O", 0.4387, 0.6651, 0.9685], ["O", 0.216, 0.1521, 0.9192], ["O", 0.1382, 0.3177, 0.2144], ["Al", 0.8898, 0.3275, 0.9577], ["Al", 0.1224, 0.7399, 0.4808], ["O", 0.5321, 0.4417, 0.4451], ["Al", 0.6908, 0.4385, 0.4717], ["O", 0.4321, 0.1121, 0.4007], ["Sc", 0.1693, 0.5134, 0.2822], ["O", 0.5988, 0.9289, 0.9914], ["Al", 0.6187, 0.1472, 0.7343], ["O", 0.7887, 0.5414, 0.117], ["O", 0.2501, 0.7989, 0.4301], ["O", 0.5429, 0.3129, 0.2256], ["Al", 0.3397, 0.7474, 0.8888], ["O", 0.5352, 0.0396, 0.211], ["O", 0.66, 0.0111, 0.3995], ["Al", 0.571, 0.7425, 0.6001], ["O", 0.807, 0.8897, 0.5314], ["O", 0.705, 0.448, 0.6355], ["O", 0.3424, 0.1924, 0.1842], ["O", 0.6629, 0.4812, 0.8992], ["Al", 0.6884, 0.9973, 0.5531], ["Al", 0.7147, 0.8747, 0.0704], ["O", 0.5316, 0.2236, 0.9984], ["O", 0.8571, 0.4608, 0.4732], ["O", 0.3683, 0.5934, 0.4904], ["Al", 0.9678, 0.7511, 0.285], ["Al", 0.6588, 0.301, 0.9186], ["O", 0.8719, 0.6843, 0.5886], ["O", 0.0075, 0.8232, 0.4206], ["Al", 0.7851, 0.5737, 0.9638], ["O", 0.445, 0.8452, 0.8299], ["Al", 0.9572, 0.554, 0.5502], ["Sc", 0.5902, 0.1697, 0.3449], ["O", 0.7289, 0.8487, 0.8151], ["O", 0.6729, 0.8384, 0.2129], ["Al", 0.0056, 0.2345, 0.2443], ["O", 0.9267, 0.48, 0.9615], ["Al", 0.3676, 0.709, 0.3849], ["O", 0.5837, 0.1295, 0.5845], ["Al", 0.3743, 0.431, 0.4938], ["O", 0.3591, 0.3964, 0.0547], ["Al", 0.8216, 0.7461, 0.739], ["Al", 0.7781, 0.4019, 0.1839], ["O", 0.296, 0.3835, 0.3668], ["O", 0.7104, 0.7174, 0.0202], ["O", 0.8793, 0.265, 0.5917], ["O", 0.3835, 0.021, 0.0115], ["O", 0.7008, 0.479, 0.3061], ["O", 0.0587, 0.6797, 0.8967], ["O", 0.4713, 0.0738, 0.7952], ["Al", 0.4452, 0.2839, 0.1086], ["Al", 0.4386, 0.3519, 0.7196], ["O", 0.5736, 0.3004, 0.7746], ["O", 0.0774, 0.9889, 0.989], ["O", 0.2605, 0.6847, 0.7694], ["Al", 0.39, 0.0406, 0.1644], ["Sc", 0.8113, 0.9972, 0.8513], ["O", 0.4209, 0.7588, 0.6237], ["O", 0.6755, 0.1236, 0.8785], ["O", 0.0557, 0.6327, 0.2369], ["Sc", 0.1176, 0.8139, 0.7886], ["Sc", 0.1824, 0.3701, 0.0084], ["O", 0.9998, 0.0458, 0.5673], ["Al", 0.237, 0.9785, 0.9672], ["Al", 0.7872, 0.7423, 0.469], ["Al", 0.5489, 0.455, 0.2942], ["O", 0.2055, 0.1326, 0.4042], ["O", 0.461, 0.8361, 0.3616], ["O", 0.8369, 0.9619, 0.0299], ["O", 0.5824, 0.9029, 0.6234], ["Sc", 0.3035, 0.9691, 0.392], ["O", 0.8486, 0.6258, 0.8292], ["O", 0.9335, 0.8681, 0.7407], ["Al", 0.8701, 0.3042, 0.4299], ["Al", 0.9726, 0.9708, 0.1041], ["O", 0.35, 0.0347, 0.6209], ["Al", 0.3452, 0.6132, 0.6539], ["Al", 0.1926, 0.3587, 0.7148], ["O", 0.6463, 0.686, 0.4789], ["O", 0.098, 0.8048, 0.6179], ["O", 0.5249, 0.5755, 0.2036], ["Sc", 0.3785, 0.5733, 0.1029], ["O", 0.9916, 0.8245, 0.1518], ["O", 0.3168, 0.2756, 0.7739], ["O", 0.0852, 0.5849, 0.4703], ["O", 0.1238, 0.2411, 0.637], ["O", 0.2376, 0.9611, 0.8068], ["O", 0.3064, 0.6258, 0.2628], ["O", 0.2344, 0.8128, 0.9863], ["O", 0.2715, 0.4632, 0.6293], ["Al", 0.0645, 0.1316, 0.9195], ["Al", 0.2519, 0.2452, 0.3009], ["Al", 0.8371, 0.384, 0.6861], ["O", 0.9654, 0.483, 0.6893], ["Al", 0.9632, 0.8862, 0.5766], ["O", 0.7662, 0.0734, 0.6786], ["O", 0.636, 0.6722, 0.7245], ["O", 0.7157, 0.2797, 0.4233], ["O", 0.8123, 0.3141, 0.8226], ["O", 0.7616, 0.3118, 0.047], ["O", 0.0178, 0.2585, 0.0015], ["O", 0.4174, 0.2975, 0.5732], ["Al", 0.4371, 0.1443, 0.5491], ["Al", 0.4383, 0.9155, 0.6918], ["O", 0.9882, 0.0888, 0.1997], ["O", 0.1906, 0.5381, 0.08], ["Al", 0.6202, 0.5144, 0.7511], ["Al", 0.5294, 0.0636, 0.9464], ["Al", 0.3083, 0.1107, 0.7831], ["Al", 0.0011, 0.5399, 0.8392], ["Sc", 0.6926, 0.6535, 0.2115], ["Sc", 0.5869, 0.7676, 0.8912], ["O", 0.1289, 0.4269, 0.8443], ["O", 0.4673, 0.5098, 0.72]]}, "run_times": ["r²SCAN and HSE06 on the channel's crystal in our DFT code (8 atoms): 26 s on 16 vCPUs (Intel Xeon).", "melt and quench of the insulator on the channel with PET-MAD, 10 runs (239 atoms): 717 to 1,702 s each on 16 vCPUs (AMD EPYC, Intel Xeon).", "r²SCAN relaxation of the stack in our DFT code, 10 runs (239 atoms): 84 to 272 s each on 16 vCPUs (AMD EPYC, Intel Xeon).", "melt, quench and vibrations of the glass with PET-MAD, on its energy's gradient, 6 runs (125 atoms): 2,497 to 2,616 s each on 4 vCPUs (Intel Xeon).", "r²SCAN relaxation of the glass in our DFT code, 6 runs (125 atoms): 159 to 371 s each on 16 vCPUs (Intel Xeon).", "levels of the glass in our DFT code, once with HSE06 and twice with dielectric-dependent PBE0, 6 runs (125 atoms): 276 to 1,041 s each on 16 vCPUs (Intel Xeon)."]}